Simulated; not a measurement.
{"formula": "Sr2Pd3AlGe4", "space_group": "P-4m2", "property": "relaxed structure and formation energy", "method": {"name": "r²SCAN", "program": "dft", "known_error": "On alloys and other crystals with few anions or none in our tests, it missed measured formation enthalpies by 0.05 eV per atom and volumes by 1.5% on average. Its competing phases and elements may have used any of our builds. Put on one zero, their energies agreed within 0.13 meV per atom in nine of ten, but about one magnetic run in fifty ended in another state."}, "notes": ["A learned potential took the relaxation's first steps, and DFT finished it. No distortion of lower symmetry was looked for, except any that an order of spins or orbitals brings, so the crystal may be unstable against one.", "The hull is built from a list of measured and predicted phases of these elements, in the same method. Most of those were relaxed by a learned potential and then loosely by DFT, which in a few left the potential's cell as it was.", "In our tests the cohesive energies of 22 transition metals missed by 0.4 eV per atom on average, and a compound carries its elements' errors in proportion.", "The states at the Fermi level are averaged over about 0.1 eV.", "A label such as Pd1 counts that element's sites, in the structure's order.", "The formation energy is relative to fcc Sr (ferromagnetic in r²SCAN, unlike the real metal; the moments lower that metal by about 8 meV per Sr atom), fcc Pd (ferromagnetic in r²SCAN, unlike the real metal; the moments lower that metal by about 10 meV per Pd atom), fcc Al and diamond Ge.", "Our list of phases has no other structure of this formula, so none was compared."], "values": {"formation_energy_eV_per_atom": -0.665, "energy_above_hull_meV_per_atom": 69, "cohesive_energy_eV_per_atom": 4.16, "band_gap_eV": 0.0, "states_at_fermi_level_per_eV_per_atom": 0.41, "unenhanced_sommerfeld_coefficient_mJ_per_K2_per_mol_of_atoms": 0.96, "density_g_per_cm3": 6.77, "volume_Å3_per_atom": 19.9, "magnetic_order": "none", "dimensions_of_bonding": 3, "is_polar": false, "nearest_neighbours_Å": {"Pd–Ge": 2.54, "Al–Ge": 2.61, "Sr–Ge": 3.29}, "neighbours": {"Sr": "8 Ge (4 at 3.29 and 4 at 3.41 Å), 6 Pd (4 at 3.30 and 2 at 3.48 Å) and 2 Al at 3.48 Å", "Pd1": "4 Ge at 2.61 Å, 4 Al at 3.04 Å and 4 Sr at 3.48 Å", "Pd2": "5 Ge at 2.54 Å and 4 Sr at 3.30 Å", "Al": "4 Ge at 2.61 Å, 4 Pd at 3.04 Å and 4 Sr at 3.48 Å", "Ge1 and Ge2": "4 Pd at 2.54 Å, 4 Ge at 3.04 Å and 4 Sr at 3.41 Å [distorted cuboctahedron]", "Ge3": "3 Pd (1 at 2.54 and 2 at 2.61 Å), 2 Al at 2.61 Å and 4 Sr at 3.29 Å"}, "lowest_mixture_of_other_formulas": [{"formula": "Sr2PdGe3", "space_group": "Fmmm", "share_of_atoms": 0.3, "formation_energy_eV_per_atom": -0.753, "structure_is_from": "Alexandria"}, {"formula": "SrPd2Ge2", "space_group": "I4/mmm", "share_of_atoms": 0.25, "formation_energy_eV_per_atom": -0.731, "structure_is_from": "the Materials Project"}, {"formula": "SrPdGe3", "space_group": "I4mm", "share_of_atoms": 0.25, "formation_energy_eV_per_atom": -0.561, "structure_is_from": "the Materials Project"}, {"formula": "PdAl", "space_group": "P2_13", "share_of_atoms": 0.2, "formation_energy_eV_per_atom": -0.926, "structure_is_from": "the Materials Project"}], "energy_above_that_mixture_meV_per_atom": 69}, "structure": {"cell": {"a": 4.3, "c": 10.765}, "sites": [["Sr", "2g", 0, 0.5, 0.2544], ["Pd", "1a", 0, 0, 0], ["Pd", "2g", 0, 0.5, 0.6258], ["Al", "1b", 0.5, 0.5, 0], ["Ge", "1c", 0.5, 0.5, 0.5], ["Ge", "1d", 0, 0, 0.5], ["Ge", "2g", 0, 0.5, 0.862]], "relaxed_in": "r²SCAN", "before_relaxation": {"source": "a calculated one from the Alexandria database", "space_group": "P-4m2", "cell": {"a": 4.325, "c": 10.887}, "sites": [["Sr", "2g", 0, 0.5, 0.2534], ["Pd", "1a", 0, 0, 0], ["Pd", "2g", 0, 0.5, 0.6278], ["Al", "1b", 0.5, 0.5, 0], ["Ge", "1c", 0.5, 0.5, 0.5], ["Ge", "1d", 0, 0, 0.5], ["Ge", "2g", 0, 0.5, 0.8619]]}}, "notes_on_the_results": {"notes": ["No lower state came from starting with parallel spins."]}, "run_times": {"relaxation_and_ground_state": ["The learned potential PET-MAD, first guess at the structure, which DFT may not use (10 atoms): 13 s on 4 vCPUs (AMD EPYC).", "r²SCAN single point, 5 runs (10 atoms): from 15 s (64 k-points, spin-polarised) to 47 s (432 k-points) on 4 vCPUs (AMD EPYC), summing to 2.5 min.", "r²SCAN relaxation (10 atoms, 196 k-points, 4 steps): 10 s on 16 vCPUs (AMD EPYC).", "r²SCAN single point with band energies (10 atoms, 256 k-points, bands at 130 k-points): 18 s on 16 vCPUs (AMD EPYC).", "Together these used 18 vCPU-minutes."]}}